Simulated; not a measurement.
{"subject": "Diffusion of one Au adatom at a B step (with a triangular microfacet) of Rh(111)", "series": ["Adatoms at a B step (with a triangular microfacet) of Rh(111), in which the adatom changes", "Au adatoms at a B step (with a triangular microfacet) of metals' close-packed faces, in which the substrate's metal changes"], "substrate": "The cell has Rh₉₆ and one adatom, in 10.69 × 12.54 Å at 90°, and is 24.7 Å high. It was cut from the fcc crystal (a = 3.780 Å in PBEsol), with close-packed rows along x, and its lowest 48 atoms are held. The slab is the vicinal (3 3 2) face, whose straight steps have no kinks and lie only five or six rows apart. The clean slab was relaxed in each semilocal method, also from one random shake, which found nothing lower by over 0.02 eV. No other reconstruction was tried, whatever the real face does.", "method": {"PBEsol": "Plane-wave PAW in the DFT code, with a cutoff of 420 eV (the middle of a smooth one), 3 × 3 k-points centred on Γ, Gaussian smearing of 0.15 eV extrapolated to zero, and a dipole correction. Sites and saddles were run without spin, unless a test of each found a lower magnetic state. Each site and saddle is converged to 0.03 eV/Å on DFT's own forces, and each saddle's DFT curvature along its path is negative or nearly zero, unless a doubt says otherwise. Forces had an SCF tolerance of 1e-6 eV an atom, which is looser than the default. Each energy had the default, and the program's search for lower electronic states. In a magnetic slab that search keeps the order of the slab's moments.", "r²SCAN+rVV10": "Converged in the same way at its own lattice constant (+0.2%), with a cutoff of 450 eV. Its points began at PBEsol's, and it had no search of its own for other sites or paths.", "RPBE": "Converged in the same way at its own lattice constant (+1.9%), with a cutoff of 420 eV. Its points began at PBEsol's, and it had no search of its own for other sites or paths.", "search": "The learned potential PET-MAD-S v1.6.0, corrected to this case's 29 PBEsol points, proposed the structures. From 19 unlike places it found 7 sites and traced 4 paths between sites, and 3 exchanges with one surface atom, of which DFT followed the lowest if it came within about 0.6 eV of the hops. Every energy here is DFT's, but which sites a saddle joins, and the stability of each point in other directions, rest on that corrected potential.", "left_out": "The energies have no zero-point or thermal part, and no spin–orbit coupling. The cell is neutral, and the surface has no defects but those named."}, "known_errors": ["Against 5 measured barriers along steps, r²SCAN+rVV10's median error is 35% (0.27 eV), and against 10 measured Ehrlich–Schwoebel barriers it is 0.15 eV (120% of their mean size), with 0.68 eV the worst. PBEsol's are 39% and 136%, and RPBE's 30% and 98%. Always guessing the median measured value would err by 18% and 0.05 eV (44%), so both miss our marks. It was noticed afterwards that one measured descent probably counts from a trap at the step's brink. Counted so, r²SCAN+rVV10's median error falls to 0.10 eV (85%), which still misses. Real steps have kinks, at which descent can be easier. On flat faces, mostly of metals, r²SCAN+rVV10's barriers have a median error of 26% against 87 measurements, which misses our mark of 20%.", "Against 26 measured adsorption energies of metal atoms, nearly all on metals, r²SCAN+rVV10's median error is 26% (0.53 eV; always guessing the measured median gives 15%), and it binds too strongly in 21. That misses our mark of 10%.", "A harder search from other starts, begun on another potential, was made for 7 random cases of this sort (1 slower one had not ended, and may do worse). It changed none of 27 barriers by over 0.03 eV, and 1 more had a value in only one of the searches. Rearranged structures are only met by chance, and it met one over 0.1 eV below the usual search's lowest in none of those cases.", "In 4 random cases at steps, one more layer with a finer k-mesh and more vacuum changed barriers by a mean of 0.02 eV (4% of their mean size) and at most 0.05 eV, and adsorption energies by a mean of 0.01 eV (1% or less of their mean size) and at most 0.01 eV. It changed one case's Ehrlich–Schwoebel barriers by more, from +0.09 to -0.06 eV by a hop, and from -0.07 to -0.16 by exchange. Wider terraces weren't tried. "], "meanings": "An adsorption energy is from the clean slab and the free atom, and is negative where the atom binds. The terrace's hop runs along the step, between the first and second rows behind the edge's own. A barrier for descending counts from the lowest site at the brink, or from the terrace's if the brink has none. An Ehrlich–Schwoebel barrier is the descent's saddle less that of the terrace's hop. In an exchange the adatom takes the place of an atom of the edge, and pushes it out to the step's foot. Exchange on the terrace and along the foot isn't covered, though on some (100) faces it is the terrace's easier move.", "doubts": ["Some of these results are doubtful; see the notes after them."], "energies_eV": {"barrier for hopping on the terrace": {"PBEsol": 0.144, "r²SCAN+rVV10": 0.136, "RPBE": 0.113}, "barrier for hopping along the step's foot": {"PBEsol": 0.591, "r²SCAN+rVV10": 0.546, "RPBE": 0.426}, "barrier for descending by a hop": {"PBEsol": 0.434, "r²SCAN+rVV10": 0.434, "RPBE": 0.311}, "Ehrlich–Schwoebel barrier, by a hop": {"PBEsol": 0.263, "r²SCAN+rVV10": 0.307, "RPBE": 0.147}, "barrier for descending by exchange": {"PBEsol": 0.797, "r²SCAN+rVV10": 0.685, "RPBE": 0.781}, "Ehrlich–Schwoebel barrier, by exchange": {"PBEsol": 0.625, "r²SCAN+rVV10": 0.558, "RPBE": 0.618}, "energy at the step's foot, from the terrace": {"PBEsol": -0.712, "r²SCAN+rVV10": -0.688, "RPBE": -0.443}, "adsorption energy at the step's foot": {"PBEsol": -4.047, "r²SCAN+rVV10": -4.116, "RPBE": -2.853}}, "agreement_between_methods": ["The barrier for hopping along the step's foot spans 0.165 eV among these 3 methods, or 32% of their mean size.", "The adsorption energy at the step's foot spans 1.263 eV among these 3 methods, or 34% of their mean size.", "Of descent by a hop and descent by exchange, descent by a hop is lower in PBEsol, r²SCAN+rVV10 and RPBE.", "They agree on the sign of each energy that more than one of them gives."], "rates_per_second": {"about": "At 25, 100, 250 and 400 °C, for crossing one copy of that saddle from the site that its barrier counts from, by transition-state theory with no tunnelling or recrossing. Every method takes PBEsol's prefactors, which treat the adatom alone, on a held slab, as a quantum harmonic oscillator. The prefactors haven't been checked against measurements, and an error of 0.1 eV in a barrier changes a rate 49-fold at 25 °C and 5.6-fold at 400 °C.", "hopping on the terrace": {"prefactor": "1.2e12, 1.2e12, 1.2e12, 1.2e12 (from vibrations of 1.4, 1.6 and 3.7 THz at the site, and 1.9 and 3.7 THz across the saddle)", "note": "The barrier is under 3 kT from 250 °C in RPBE, and from 400 °C in PBEsol and r²SCAN+rVV10. The motion is then no longer by separate hops, and the rate is only a scale.", "PBEsol": "4.2e9, 1.3e10, 4.7e10, 9.6e10", "r²SCAN+rVV10": "5.8e9, 1.7e10, 5.6e10, 1.1e11", "RPBE": "1.4e10, 3.4e10, 9.4e10, 1.6e11", "fastest_over_slowest": "3.3, 2.6, 2, 1.7"}, "hopping along the step's foot": {"prefactor": "1.6e12, 1.6e12, 1.6e12, 1.6e12 (from vibrations of 1.7, 2.7 and 3.3 THz at the site, and 2.9 and 3.1 THz across the saddle)", "PBEsol": "1.7e2, 1.7e4, 3.3e6, 6.1e7", "r²SCAN+rVV10": "9.6e2, 6.9e4, 8.9e6, 1.3e8", "RPBE": "1.0e5, 2.9e6, 1.3e8, 1.1e9", "fastest_over_slowest": "6.2e2, 1.7e2, 39, 17"}, "descending by a hop": {"prefactor": "1.2e12, 1.2e12, 1.2e12, 1.2e12 (from vibrations of 1.5, 1.5 and 3.7 THz at the site, and 1.9 and 3.6 THz across the saddle)", "PBEsol": "5.6e4, 1.7e6, 7.9e7, 6.8e8", "r²SCAN+rVV10": "5.6e4, 1.7e6, 7.9e7, 6.8e8", "RPBE": "6.7e6, 7.6e7, 1.2e9, 5.7e9", "fastest_over_slowest": "1.2e2, 46, 15, 8.3"}, "descending by exchange": {"prefactor": "1.2e12, 1.2e12, 1.2e12, 1.2e12 (assumed to be that for hopping on the terrace, so these rates may be tenfold off or more)", "PBEsol": "3.9e-2, 2.0e1, 2.4e4, 1.2e6", "r²SCAN+rVV10": "3.0e0, 6.5e2, 2.9e5, 8.6e6", "RPBE": "7.2e-2, 3.3e1, 3.4e4, 1.6e6", "fastest_over_slowest": "78, 33, 12, 6.9"}}, "sites_and_saddles_in_PBEsol": {"terrace site": {"nearest_neighbours_A": "2 Rh at 2.64, 1 Rh at 2.65", "distance_beyond_the_edge's_row_A": -2.96, "height_over_the_edge's_row_A": 2.18, "most_displaced_atom_of_the_slab": "Rh, by 0.04 Å", "adatom's_Bader_charge_e": -0.16, "adatom's_Hirshfeld_moment_muB": 0.0, "change_in_the_work_function_eV": -0.17, "atoms_around_the_adatom_A": "Au 0.00 0.00 0.00; Rh -1.37 1.09 -1.97; Rh 1.37 1.09 -1.97; Rh 0.00 -1.21 -2.36; Rh 0.00 3.30 -1.62; Rh 2.68 -1.18 -2.36; Rh -2.68 -1.18 -2.36"}, "saddle on the terrace": {"energy_over_the_terrace_site_eV": 0.144, "nearest_neighbours_A": "2 Rh at 2.58, 1 Rh at 3.09", "distance_beyond_the_edge's_row_A": -3.4, "height_over_the_edge's_row_A": 2.21, "most_displaced_atom_of_the_slab": "Rh, by 0.06 Å", "adatom's_Bader_charge_e": -0.15, "adatom's_Hirshfeld_moment_muB": 0.0, "change_in_the_work_function_eV": -0.16, "adatom's_rough_share_of_the_motion_along_the_path": 0.98, "atoms_around_the_adatom_A": "Au 0.00 0.00 0.00; Rh -0.75 -0.77 -2.34; Rh 0.64 1.56 -1.95; Rh 1.94 -0.73 -2.29; Rh -2.06 1.51 -1.91; Rh 0.61 -3.03 -2.72; Rh 3.30 1.52 -1.94; Rh -0.73 3.75 -1.58; Rh -3.41 -0.73 -2.32"}, "site at the brink": {"energy_over_the_terrace_site_eV": -0.028, "nearest_neighbours_A": "1 Rh at 2.64, 1 Rh at 2.65, 1 Rh at 2.66", "distance_beyond_the_edge's_row_A": -0.7, "height_over_the_edge's_row_A": 2.16, "most_displaced_atom_of_the_slab": "Rh, by 0.05 Å", "adatom's_Bader_charge_e": -0.19, "adatom's_Hirshfeld_moment_muB": 0.0, "change_in_the_work_function_eV": -0.11, "atoms_around_the_adatom_A": "Au 0.00 0.00 0.00; Rh 0.00 -1.18 -2.36; Rh 1.37 1.10 -1.99; Rh -1.37 1.10 -1.99; Rh 2.67 -1.15 -2.35; Rh -2.68 -1.15 -2.35"}, "saddle of the descent by a hop": {"energy_over_the_terrace_site_eV": 0.407, "nearest_neighbours_A": "2 Rh at 2.57", "distance_beyond_the_edge's_row_A": 1.3, "height_over_the_edge's_row_A": 1.78, "most_displaced_atom_of_the_slab": "Rh, by 0.06 Å", "adatom's_Bader_charge_e": -0.19, "adatom's_Hirshfeld_moment_muB": 0.0, "change_in_the_work_function_eV": 0.0, "adatom's_rough_share_of_the_motion_along_the_path": 1.0, "atoms_around_the_adatom_A": "Au 0.00 0.00 0.00; Rh -1.38 -0.96 -1.94; Rh 1.38 -0.96 -1.95; Rh 0.00 0.28 -3.83; Rh 0.00 -3.18 -2.33; Rh 1.34 2.56 -3.51; Rh -1.34 2.56 -3.51; Rh 4.02 -0.97 -1.98; Rh -4.02 -0.97 -1.98"}, "saddle of the descent by exchange": {"energy_over_the_terrace_site_eV": 0.77, "nearest_neighbours_A": "1 Rh at 2.56, 1 Rh at 2.64, 1 Rh at 2.65", "distance_beyond_the_edge's_row_A": -0.77, "height_over_the_edge's_row_A": 1.72, "most_displaced_atom_of_the_slab": "Rh, by 1.03 Å, with its neighbours 2 Rh at 2.47, 1 Au at 2.56, 2 Rh at 2.76, 1 Rh at 2.89 Å", "adatom's_Bader_charge_e": -0.22, "adatom's_Hirshfeld_moment_muB": 0.0, "change_in_the_work_function_eV": -0.05, "adatom's_rough_share_of_the_motion_along_the_path": 0.28, "atoms_around_the_adatom_A": "Au 0.00 0.00 0.00; Rh 0.00 2.08 -1.49; Rh 1.37 -1.21 -1.91; Rh -1.37 -1.21 -1.91; Rh 2.57 1.10 -1.56; Rh -2.58 1.10 -1.56; Rh 0.00 0.03 -3.82; Rh 0.00 -3.42 -2.30"}, "site at the step's foot": {"energy_over_the_terrace_site_eV": -0.712, "nearest_neighbours_A": "1 Rh at 2.68, 2 Rh at 2.72, 2 Rh at 2.73", "distance_beyond_the_edge's_row_A": 2.38, "height_over_the_edge's_row_A": 0.1, "most_displaced_atom_of_the_slab": "Rh, by 0.09 Å", "adatom's_Bader_charge_e": -0.21, "adatom's_Hirshfeld_moment_muB": 0.0, "change_in_the_work_function_eV": 0.03, "atoms_around_the_adatom_A": "Au 0.00 0.00 0.00; Rh 0.00 -1.11 -2.44; Rh 1.35 1.21 -2.02; Rh -1.36 1.21 -2.02; Rh 1.35 -2.32 -0.48; Rh -1.35 -2.32 -0.48; Rh 2.68 -1.07 -2.37; Rh -2.68 -1.07 -2.37; Rh 0.00 3.46 -1.62"}, "saddle along the step's foot": {"energy_over_the_terrace_site_eV": -0.121, "nearest_neighbours_A": "1 Rh at 2.55, 1 Rh at 2.56", "distance_beyond_the_edge's_row_A": 2.5, "height_over_the_edge's_row_A": 0.28, "most_displaced_atom_of_the_slab": "Rh, by 0.07 Å", "adatom's_Bader_charge_e": -0.17, "adatom's_Hirshfeld_moment_muB": 0.0, "change_in_the_work_function_eV": 0.01, "adatom's_rough_share_of_the_motion_along_the_path": 0.98, "atoms_around_the_adatom_A": "Au 0.00 0.00 0.00; Rh 0.00 1.15 -2.28; Rh 0.00 -2.47 -0.68; Rh -1.34 -1.15 -2.57; Rh 1.34 -1.15 -2.57; Rh -2.68 1.12 -2.23; Rh 2.68 1.12 -2.23; Rh -2.67 -2.41 -0.69; Rh 2.67 -2.41 -0.69; Rh -1.34 3.39 -1.84; Rh 1.34 3.39 -1.84"}}, "clean_surface": {"work_function_eV": {"PBEsol": 5.09, "r²SCAN+rVV10": 5.02, "RPBE": 4.78}, "largest_Hirshfeld_moment_of_an_atom_muB": {"PBEsol": 0.0, "r²SCAN+rVV10": 0.73, "RPBE": 0.0}}, "free_atom": {"moment_muB": {"PBEsol": 1.0, "r²SCAN+rVV10": 1.0, "RPBE": 1.0}}, "notes_on_the_results": {"doubts": ["The clean slab is magnetic in r²SCAN+rVV10 (up to 0.73 μB on an atom), but not in PBEsol and RPBE. That magnetism may be an error of the functional, which its values then carry."]}, "run_times": ["r²SCAN+rVV10 relaxation of a bulk metal in the DFT code (1 atoms): 9 s on 8 vCPUs (AMD EPYC).", "r²SCAN+rVV10 relaxation of a clean slab (96 atoms): 7,066 s on 16 vCPUs (AMD EPYC).", "PBEsol relaxation of a bulk metal in the DFT code (1 atoms): 8 s on 8 vCPUs (AMD EPYC).", "PBEsol relaxation of a clean slab, 2 runs (96 atoms): 196 to 647 s each on 16 vCPUs (AMD EPYC).", "search for sites and paths on the learned potential PET-MAD-S v1.6.0 (97 atoms): 412 s on 8 vCPUs (AMD EPYC).", "PBEsol single points that steer the search in the DFT code, 4 runs (97 atoms): 204 to 579 s each on 16 vCPUs (AMD EPYC, Intel Xeon).", "search for sites and paths on the learned potential PET-MAD-S v1.6.0, corrected to the DFT points so far, 2 runs (97 atoms): 427 to 495 s each on 8 vCPUs (AMD EPYC).", "PBEsol points that settle a minimum, and its search for lower states, in the DFT code, 3 runs (97 atoms): 504 to 888 s each on 16 vCPUs (AMD EPYC, Intel Xeon).", "PBEsol points that settle a saddle, and its search for lower states, in the DFT code, 4 runs (97 atoms): 540 to 733 s each on 16 vCPUs (AMD EPYC, Intel Xeon).", "PBEsol single point of a clean slab, with the search for lower states, in the DFT code (96 atoms): 812 s on 16 vCPUs (AMD EPYC).", "PBEsol states of a free atom in the DFT code (1 atoms): 10 s on 8 vCPUs (AMD EPYC).", "PBEsol single points for the adatom's vibrations in the DFT code, 6 runs (97 atoms): 252 to 490 s each on 16 vCPUs (AMD EPYC, Intel Xeon).", "r²SCAN+rVV10 single point of a clean slab, with the search for lower states, in the DFT code (96 atoms): 1,578 s on 16 vCPUs (AMD EPYC).", "r²SCAN+rVV10 states of a free atom in the DFT code (1 atoms): 21 s on 8 vCPUs (AMD EPYC).", "r²SCAN+rVV10 points that settle a minimum, and its search for lower states, in the DFT code, 3 runs (97 atoms): 511 to 782 s each on 32 vCPUs (AMD EPYC, Intel Xeon).", "r²SCAN+rVV10 points that settle a saddle, and its search for lower states, in the DFT code, 4 runs (97 atoms): 702 to 977 s each on 32 vCPUs (AMD EPYC).", "RPBE relaxation of a bulk metal in the DFT code (1 atoms): 8 s on 8 vCPUs (AMD EPYC).", "RPBE relaxation of a clean slab, 2 runs (96 atoms): 241 to 549 s each on 16 vCPUs (AMD EPYC).", "RPBE single point of a clean slab, with the search for lower states, in the DFT code (96 atoms): 771 s on 16 vCPUs (AMD EPYC).", "RPBE states of a free atom in the DFT code (1 atoms): 9 s on 8 vCPUs (AMD EPYC).", "RPBE points that settle a minimum, and its search for lower states, in the DFT code, 3 runs (97 atoms): 508 to 1,132 s each on 16 vCPUs (AMD EPYC, Intel Xeon).", "RPBE points that settle a saddle, and its search for lower states, in the DFT code, 4 runs (97 atoms): 616 to 1,622 s each on 16 vCPUs (AMD EPYC, Intel Xeon)."]}